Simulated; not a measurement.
{"material": "amorphous C₆₁H₂₆Si₁₃ at 2.072 g/cm³", "family": "covalent amorphous films", "design": {"base": "C", "second": "H", "second_percent": 26, "third": "Si", "third_percent": 13, "fourth": null, "fourth_percent": 0, "packing": 79}, "nominal_atomic_percent": {"C": 61.0, "H": 26.0, "Si": 13.0}, "method": "One cell of this glass, which learned potentials quenched from the melt and DFT then relaxed. One cell's values scatter about the glass's. Springs hindered gas molecules from forming while it was hot, and where there is Si they also hinder any O from bonding to C or H. The density is an input. So fast a quench leaves far more dangling bonds than a real film has, and the composition may really crystallise or unmix. VASP then calculated the cells in r²SCAN+rVV10 at one k-point, without spin. A cell counts as relaxed if no force is over 0.15 eV/Å. A learned potential proposes how the ions follow a strain or a field, and directions in which it slides are pinned. That can leave one cell's modulus a fifth too high. The moduli are Voigt's averages, an upper bound. Neighbours are counted within 0.4 Å of the sum of their covalent radii but not across four-membered rings, and their means are over the atoms other than hydrogen. The mean bond length averages each kind of bond's median, and leaves out bonds to hydrogen. The formation energy is from the elements' crystals and molecules, whose runs had their own cutoff and k-meshes, with no correction. The electrons' responses are plain r²SCAN's. The spectrum is of independent electrons on a finer mesh, with the empty bands raised by HSE06's shift. The index is at 633 nm, from ε∞ in a finite field, with that spectrum's dispersion. A defect's absorption can pull a cell's index below √ε∞.", "check_against_measurements": {"summary": "Against measurements on deposited films, at their measured densities, this method's mean error, and its root-mean-square error in a change, were: Young's modulus 15% high and 31% (9 cases, and 4 with no value); index 31% high and 76% (10 cases, and 7 with no value); dielectric constant κ 4% low and 23% (13 cases, and 1 with no value). Over amorphous materials of all sorts, they were 1% high and 2% for 50 bond lengths, and 1% high and 13% for 53 coordination numbers. The index did no better than predicting no change. No formation energy or thermal conductivity was compared.", "properties": {"Young's modulus": {"bar": "missed, with an error in a change of 31%, against a bar of 22% and 143% for predicting no change", "least_change_taken_as_resolved": "37%"}, "dielectric constant κ": {"bar": "missed, with an error in a change of 23%, against a bar of 15% and 40% for predicting no change", "least_change_taken_as_resolved": "27%"}, "mean bond length": {"bar": "missed, with an error in a change of 2.7% among films, against a bar of 2% and 22% for predicting no change", "least_change_taken_as_resolved": "4%"}, "mean coordination number": {"bar": "missed, with an error in a change of 13% (15% among films), against a bar of 10% and 69% for predicting no change", "least_change_taken_as_resolved": "17%"}}, "failed": {"refractive index": "an error in a change of 76%, against a bar of 3.5% and 18% for predicting no change"}}, "atoms_in_the_cell": {"C": 75, "H": 32, "Si": 16}, "density_g_per_cm3": 2.072, "youngs_modulus_gpa": 161.994, "mean_coordination": 3.407, "mean_bond_length_angstrom": 1.642, "formation_energy_ev_per_atom": 0.228, "pressure_gpa": 0.699, "bulk_modulus_gpa": 108.311, "shear_modulus_gpa": 64.76, "hse06_gap_between_levels_at_gamma_ev": 0.994, "failures": ["It gave no response to a field. Its ε∞ was very uneven or far too large, as a level in the gap can make it, and is left out."], "structure_from_the_learned_potential": {"cubic_cell_side_angstrom": 10.347, "positions_angstrom": {"C": [[1.003, 10.186, 1.548], [4.257, 9.963, 3.122], [9.656, 3.126, 1.924], [5.716, 6.778, 10.081], [0.88, 4.975, 1.418], [0.022, 0.831, 1.633], [4.585, 3.081, 8.788], [9.06, 5.216, 7.28], [2.669, 1.564, 1.503], [2.957, 4.336, 0.149], [6.331, 10.126, 1.433], [3.297, 9.55, 2.197], [1.476, 3.526, 6.674], [2.589, 3.836, 7.478], [9.244, 8.529, 4.061], [7.369, 3.486, 2.723], [6.747, 7.962, 4.328], [4.08, 3.503, 10.062], [7.91, 3.131, 7.073], [8.646, 9.514, 1.227], [8.29, 3.209, 5.634], [9.997, 5.461, 6.334], [5.253, 10.316, 8.922], [5.905, 5.988, 8.978], [1.65, 7.866, 1.236], [8.485, 4.039, 7.895], [2.816, 5.763, 9.927], [6.753, 2.364, 7.499], [0.115, 1.952, 5.573], [9.778, 3.22, 5.261], [0.144, 8.606, 4.96], [9.013, 7.342, 0.276], [10.126, 0.696, 5.169], [5.047, 5.867, 7.805], [3.027, 8.101, 1.77], [9.015, 0.436, 1.664], [6.357, 5.466, 3.507], [1.932, 3.952, 1.041], [1.278, 2.184, 6.306], [1.698, 2.572, 1.424], [8.242, 3.94, 9.361], [3.452, 1.53, 7.113], [0.611, 9.949, 5.471], [5.999, 2.878, 8.62], [9.981, 6.897, 9.534], [6.139, 3.042, 3.255], [4.56, 1.02, 3.403], [7.363, 8.337, 8.203], [1.392, 4.559, 4.513], [5.418, 6.132, 2.484], [3.549, 2.788, 7.734], [4.809, 9.098, 6.138], [8.844, 5.341, 2.461], [9.598, 8.548, 0.946], [6.884, 3.325, 9.752], [0.355, 2.195, 1.67], [6.799, 6.467, 4.616], [9.896, 4.514, 1.927], [6.544, 1.104, 6.835], [4.379, 4.159, 4.618], [5.548, 4.182, 3.917], [9.755, 9.907, 8.656], [5.728, 1.672, 2.999], [7.28, 9.276, 0.92], [6.674, 0.905, 2.195], [7.794, 8.809, 4.349], [2.357, 0.214, 1.688], [1.846, 10.184, 6.113], [2.211, 1.165, 6.506], [0.632, 8.827, 1.268], [7.598, 4.853, 2.85], [8.022, 1.31, 2.083], [8.377, 2.649, 2.266], [0.456, 4.321, 5.765], [8.758, 0.452, 8.808]], "H": [[7.525, 9.863, 4.311], [6.925, 5.703, 8.752], [6.362, 4.043, 0.031], [8.795, 6.525, 0.962], [7.12, 0.94, 5.933], [7.85, 2.398, 5.064], [5.98, 6.946, 2.026], [9.712, 5.916, 9.15], [7.826, 4.11, 5.23], [1.593, 3.577, 4.083], [4.978, 0.815, 9.546], [9.467, 9.184, 3.227], [4.699, 3.171, 0.54], [0.926, 8.247, 4.274], [8.995, 1.478, 9.054], [9.044, 6.391, 2.593], [3.816, 1.572, 3.962], [0.441, 10.215, 8.809], [3.705, 1.838, 1.449], [5.452, 5.171, 7.067], [9.317, 7.525, 3.663], [7.056, 2.452, 0.045], [8.533, 6.098, 7.643], [9.061, 3.355, 9.797], [3.988, 3.169, 4.825], [9.233, 0.543, 4.583], [9.759, 3.338, 4.18], [7.793, 6.188, 4.967], [5.303, 9.976, 1.169], [6.133, 6.302, 5.472], [5.21, 5.398, 1.706], [8.328, 4.905, 9.858]], "Si": [[2.296, 6.851, 6.523], [3.165, 5.536, 8.087], [3.829, 6.963, 3.173], [0.091, 7.283, 6.306], [9.365, 8.144, 8.159], [3.051, 5.423, 4.824], [4.982, 8.674, 4.335], [4.901, 0.376, 7.094], [7.219, 7.875, 10.096], [7.063, 10.18, 8.356], [3.044, 8.912, 6.733], [5.563, 7.836, 7.491], [4.023, 8.906, 8.901], [1.123, 5.885, 3.198], [1.174, 6.428, 0.204], [3.938, 7.269, 0.125]]}}, "structure_relaxed_by_dft": {"cubic_cell_side_angstrom": 10.347, "positions_angstrom": {"C": [[0.944, 10.041, 1.6], [4.202, 9.911, 3.17], [9.618, 3.037, 1.852], [5.68, 6.754, 10.119], [0.861, 4.867, 1.357], [10.317, 0.717, 1.621], [4.587, 3.064, 8.759], [9.052, 5.262, 7.261], [2.621, 1.433, 1.402], [2.905, 4.283, 0.078], [6.265, 10.077, 1.428], [3.273, 9.471, 2.245], [1.507, 3.611, 6.558], [2.598, 3.881, 7.42], [9.235, 8.534, 4.102], [7.354, 3.438, 2.726], [6.75, 7.953, 4.401], [4.115, 3.516, 9.999], [8.004, 3.129, 7.086], [8.582, 9.426, 1.28], [8.324, 3.24, 5.62], [9.96, 5.533, 6.295], [5.235, 0.014, 8.928], [5.88, 6.008, 8.982], [1.536, 7.596, 1.649], [8.557, 4.057, 7.893], [2.803, 5.754, 9.94], [6.814, 2.375, 7.507], [0.158, 2.026, 5.435], [9.795, 3.302, 5.167], [0.159, 8.624, 4.961], [8.984, 7.233, 0.328], [10.15, 0.752, 5.074], [5.026, 5.911, 7.802], [3.061, 8.007, 1.866], [8.954, 0.352, 1.683], [6.413, 5.431, 3.553], [1.881, 3.83, 0.889], [1.325, 2.264, 6.164], [1.642, 2.441, 1.278], [8.291, 3.97, 9.355], [3.455, 1.564, 7.059], [0.621, 9.998, 5.418], [6.042, 2.904, 8.573], [9.978, 6.945, 9.533], [6.107, 3.018, 3.267], [4.552, 0.97, 3.48], [7.358, 8.361, 8.272], [1.357, 4.849, 4.437], [5.525, 6.117, 2.506], [3.55, 2.816, 7.686], [4.795, 9.109, 6.182], [8.895, 5.247, 2.505], [9.546, 8.422, 1.081], [6.893, 3.411, 9.712], [0.307, 2.081, 1.574], [6.838, 6.449, 4.66], [9.885, 4.412, 1.881], [6.584, 1.102, 6.835], [4.363, 4.217, 4.641], [5.549, 4.167, 3.945], [9.754, 9.949, 8.69], [5.67, 1.65, 2.999], [7.225, 9.196, 0.974], [6.605, 0.876, 2.166], [7.794, 8.809, 4.429], [2.31, 0.093, 1.683], [1.849, 10.236, 6.076], [2.229, 1.225, 6.415], [0.53, 8.67, 1.477], [7.637, 4.792, 2.888], [7.963, 1.252, 2.064], [8.34, 2.588, 2.236], [0.449, 4.43, 5.677], [8.754, 0.481, 8.905]], "H": [[7.536, 9.87, 4.41], [6.91, 5.742, 8.748], [6.366, 4.169, 10.291], [8.826, 6.345, 0.934], [7.113, 0.947, 5.899], [7.879, 2.419, 5.059], [6.086, 6.964, 2.093], [9.758, 5.97, 9.086], [7.813, 4.135, 5.256], [1.477, 3.921, 3.843], [4.931, 0.865, 9.536], [9.414, 9.216, 3.28], [4.812, 3.396, 0.482], [0.949, 8.27, 4.275], [8.985, 1.491, 9.234], [9.143, 6.283, 2.689], [3.924, 1.449, 4.229], [0.445, 10.253, 8.855], [3.661, 1.713, 1.313], [5.438, 5.222, 7.058], [9.276, 7.532, 3.679], [7.028, 2.557, 0.043], [8.465, 6.118, 7.607], [9.069, 3.337, 9.796], [3.872, 3.252, 4.787], [9.243, 0.595, 4.505], [9.725, 3.444, 4.09], [7.851, 6.203, 4.994], [5.242, 9.919, 1.146], [6.193, 6.249, 5.526], [5.346, 5.41, 1.691], [8.412, 4.931, 9.855]], "Si": [[2.277, 6.909, 6.589], [3.164, 5.56, 8.104], [3.929, 6.905, 3.177], [0.076, 7.338, 6.337], [9.339, 8.202, 8.186], [3.071, 5.506, 4.87], [4.996, 8.669, 4.397], [4.919, 0.415, 7.088], [7.201, 7.806, 10.137], [7.065, 10.231, 8.387], [3.009, 8.976, 6.809], [5.544, 7.875, 7.551], [4.003, 8.933, 8.938], [1.504, 5.948, 2.814], [1.139, 6.383, 0.189], [3.89, 7.275, 0.178]]}}, "run_times": ["melt and quenches on learned NEPs in LAMMPS, and an anneal on PET-MAD-S 1.6, 6 runs (123 atoms): 7,234 to 8,736 s each on 4 vCPUs (AMD EPYC).", "r²SCAN+rVV10 relaxation in VASP, 6 runs (123 atoms): 403 to 632 s each on 16 vCPUs (AMD EPYC, Intel Xeon).", "r²SCAN response to a field in VASP, 2 runs (123 atoms): 907 to 2,907 s each on 16 vCPUs (AMD EPYC, Intel Xeon).", "r²SCAN+rVV10 force constants in VASP, 2 runs (123 atoms): 552 to 614 s each on 16 vCPUs (AMD EPYC).", "r²SCAN+rVV10 elastic constants in VASP, 6 runs (123 atoms): 518 to 1,216 s each on 16 vCPUs (AMD EPYC, Intel Xeon).", "HSE06 levels in VASP, 4 runs (123 atoms): 101 to 362 s each on 16 vCPUs (AMD EPYC, Intel Xeon).", "r²SCAN optical spectrum in VASP, 4 runs (123 atoms): 369 to 583 s each on 16 vCPUs (AMD EPYC, Intel Xeon).", "r²SCAN response to a field in VASP, with no result, 2 runs: 55 s each on 16 vCPUs (Intel Xeon)."]}